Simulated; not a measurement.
{"formula": "NaInBr4", "space_group": "P2_12_12_1", "property": "band gap under pressure", "method": {"name": "r²SCAN+rVV10, from cells of slightly less and more volume with the shape and atoms relaxed, at 0 K", "program": "dft", "known_error": "In our tests of r²SCAN on nine mostly stiff crystals without moments, the gap's dE/d ln V was on average 1.0 eV from the measured one and its dE/dP 7 meV per GPa, though a soft crystal's error per GPa can be many times that."}, "notes": ["The remaining notes are on the crystal's structure and ground state.", "The gap of a halide in r²SCAN+rVV10 is typically 25 to 35% too narrow, by our tests."], "structure": {"cell": {"a": 6.72, "b": 10.336, "c": 10.827}, "sites": [["Na", "4a", 0.0565, 0.0328, 0.145], ["In", "4a", 0.0289, 0.7431, 0.7867], ["Br", "4a", 0.1478, 0.5491, 0.9069], ["Br", "4a", 0.1527, 0.7529, 0.2086], ["Br", "4a", 0.1772, 0.9458, 0.8835], ["Br", "4a", 0.1876, 0.7427, 0.576]], "relaxed_in": "r²SCAN+rVV10", "starting_structure": "a measured one from the Crystallography Open Database"}, "values": {"gap_slope_with_pressure_meV_per_GPa": -80.4, "gap_slope_with_log_volume_eV": 1.13, "least_direct_gap_slope_with_log_volume_eV": 1.18, "hydrostatic_bulk_modulus_GPa": 14.0}, "ground_state": {"method": "r²SCAN+rVV10", "program": "dft", "energy_above_hull_meV_per_atom": 35, "band_gap_eV": 3.22, "magnetic_order": "none"}, "notes_on_the_results": {"notes": ["With 2% less and more volume (steps of 0.02 in ln V), and the shape and atoms relaxed, the pressure changes by +0.30 and −0.26 GPa, which is a bulk modulus of 14.0 GPa. Each 1% of volume changes a by 0.22%, b by 0.32% and c by 0.46%.", "The r²SCAN+rVV10 gap changes by −23 meV when squeezed and by +22 meV when stretched, so dE/d ln V is 1.13 eV and dE/dP is −80.4 meV per GPa.", "The least direct gap changes by −24 meV when squeezed and by +24 meV when stretched, so its dE/d ln V is 1.18 eV and its dE/dP is −84.4 meV per GPa."]}, "run_times": {"this_property": ["r²SCAN+rVV10 relaxation in a fixed cell, 6 runs (24 atoms, 54 k-points): from 21 s (1 step) to 47 s (5 steps) on 16 vCPUs (AMD EPYC), summing to 3.4 min.", "r²SCAN+rVV10 single point with band energies, 3 runs (24 atoms, 16 k-points, bands at 21 k-points): 15 s each on 16 vCPUs, summing to 45 s.", "Together these used 66 vCPU-minutes."]}}